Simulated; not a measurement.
{"material": "amorphous ZrO₂", "defect": "Mg in place of Zr", "method": "These results are calculated by density functional theory, in the hybrid HSE06 unless a key names another functional. The film is modelled by 6 periodic cells, with no surface, which were chosen from 12 for a low energy and a wide gap. First the learned potential PET-MAD-S 1.6 quenched them from the melt at about 70 K/ps, with springs to keep hot anions from pairing. r²SCAN then aged each by keeping whichever of over 100 local disturbances lowered it, and r²SCAN+rVV10 relaxed it to zero stress. Plain r²SCAN then relaxed its atoms once more. Each site is a random Zr atom of a cell. The film only relaxes about the defect, and isn't melted or annealed with it, so an impurity that was there during growth may be bonded otherwise. Our plane-wave PAW DFT code relaxed each charge at fixed volume and spin, first in r²SCAN (500 eV) from distorted starts and from the neighbouring charges' structures, and then in HSE06 (450 eV) from the best of those, at Γ. Spin–orbit coupling and zero-point motion are left out. Charged cells have Kumagai and Oba's correction, and vertical levels that of Gake et al., both in our own code, with the film's dielectric constants from perturbation theory in r²SCAN, at Γ in one to three of its cells.", "known_error": "In our tests, mostly on vacancies, H and main-group guests in oxides and nitrides, a site's thermodynamic level in HSE06 moved by 0.05 eV in VASP at the same structures (root mean square), by 0.2 in a cell four times as large, and by 0.2 with 60% more starts, which moved a mean of six sites by 0.1. Most hardly moved, and a few by 1 eV or more. Those starts moved HSE06's vertical levels by 0.4 eV, and formation energies in both HSE06 and r²SCAN by 0.2, apart from two sites in Si₃N₄. Where we compared them, HSE06's gaps of such cells lay from about 1.5 eV under measured ones (SiO₂ and AlN) to about 1 over (Nb₂O₅), so whether a level near an edge is in a real film's gap isn't settled.", "check_against_measurements": "In HSE06, eleven vertical levels in amorphous oxides were 0.9 eV from measured absorption, photoemission and detrapping energies (root mean square), which misses our bar of 0.6, though an absorption also has the attraction that these leave out. The error in a change was 1.2 eV, against 2.1 for predicting none. HSE06's thermodynamic levels in two silicate glasses failed against redox potentials in melts: under 80% of pairs were in order, and changes were worse than predicting none. A melt compensates each charge and these cells don't, and the errors follow the defect's charge, by about 1 eV for each unit.", "definitions": "A level is the Fermi level at which two relaxed charges are equal in energy, whatever barrier lies between them. A vertical level keeps the atoms of its first charge, and has no attraction between electron and hole. Each method's edges are its own highest filled and lowest empty levels of the same cell with nothing added. They can be tail states, and they and the film's own traps can lie on the miscoordinated atoms that a fast quench leaves. U is the level at which a charge gains an electron less that at which it loses one. It is given only at sites where every carrier is on or beside the defect, and the spin on the Mg changes in both steps with no bond between anions made or broken, so its mean needn't be the difference of the mean levels. A carrier counts as spread if under about half of it lies in a sphere of 15 atoms' volume. So small a cell can't hold a shallow, hydrogen-like state. A state with no unpaired electron is spin-restricted. Each method has its own state of each charge, which is the lowest that it found, except that one with a spread carrier has to be 0.7 eV lower to count, and one with a carrier trapped elsewhere 0.5 eV. Charges that weren't tried can be lower, as the film itself can trap further carriers. A bond is any contact within 0.45 Å of the covalent radii's sum that no third atom bridges at over 80°. Formation energies have the Fermi level at the method's own valence edge, and exchange atoms with hcp Mg and ω-Zr. They leave out what the glass itself gained, where undoing the defect shows a gain. If the Mg held all the change, its formal valence would be the charge plus 4. An atom's spin or share is that in its Voronoi cell.", "charges_tried": ["0", "−1", "−2"], "site": "6 of 6", "place_angstrom": [5.44, 4.09, 9.67], "bonds_of_the_Zr_that_was_there_in_r2scan": "O at 1.98, O at 2.03, O at 2.07, O at 2.16, O at 2.17, O at 2.27 Å", "the_host_cells_atoms_by_number_of_bonds_in_r2scan": {"O": {"2": 3, "3": 46, "4": 23}, "Zr": {"5": 1, "6": 15, "7": 19, "8": 1}}, "structure_before_relaxing_made_from_the_r2scan_host": {"lattice_angstrom": [[10.994, 0.081, 0.074], [0.081, 10.905, 0.126], [0.074, 0.126, 11.398]], "positions_angstrom": {"O1": [4.86, 6.27, 2.72], "O2": [1.33, 9.78, 9.16], "O3": [1.56, 4.63, 2.19], "O4": [8.63, 9.08, 5.44], "O5": [1.15, 8.59, 0.86], "O6": [3.17, 3.55, 7.18], "O7": [1.29, 1.63, 1.76], "O8": [3.25, 0.79, 4.55], "O9": [8.78, 1.88, 11.35], "O10": [1.94, 6.89, 8.3], "O11": [4.23, 0.2, 7.14], "O12": [4.74, 4.0, 4.58], "O13": [1.36, 8.25, 5.72], "O14": [10.68, 7.02, 3.38], "O15": [9.12, 9.49, 0.29], "O16": [6.85, 5.17, 5.95], "O17": [9.93, 2.84, 2.06], "O18": [4.96, 5.86, 8.53], "O19": [7.55, 9.6, 9.31], "O20": [2.74, 5.62, 5.71], "O21": [7.05, 10.8, 6.62], "O22": [7.15, 7.21, 10.56], "O23": [6.08, 8.7, 4.34], "O24": [2.41, 1.27, 8.63], "O25": [8.53, 10.79, 3.04], "O26": [8.61, 3.41, 7.22], "O27": [5.68, 0.13, 3.44], "O28": [7.58, 5.42, 1.07], "O29": [0.25, 1.06, 4.26], "O30": [7.29, 3.99, 10.38], "O31": [9.87, 10.48, 9.27], "O32": [3.7, 9.11, 5.3], "O33": [3.99, 8.4, 8.26], "O34": [10.1, 6.32, 1.08], "O35": [4.88, 6.81, 5.82], "O36": [9.74, 4.17, 11.08], "O37": [2.22, 6.03, 0.09], "O38": [5.79, 3.35, 7.77], "O39": [5.4, 1.76, 5.48], "O40": [8.26, 4.4, 3.23], "O41": [3.13, 10.69, 11.05], "O42": [10.56, 3.95, 4.82], "O43": [4.65, 7.76, 10.76], "O44": [3.84, 3.52, 2.21], "O45": [0.65, 4.57, 8.17], "O46": [1.56, 3.14, 10.99], "O47": [7.77, 1.54, 8.84], "O48": [0.28, 0.12, 0.01], "O49": [0.97, 2.34, 6.91], "O50": [8.19, 2.13, 5.07], "O51": [9.76, 0.25, 6.69], "O52": [10.43, 7.45, 10.1], "O53": [6.68, 10.76, 0.66], "O54": [9.17, 5.47, 8.89], "O55": [4.88, 5.27, 11.4], "O56": [10.93, 6.08, 6.26], "O57": [7.51, 7.74, 2.2], "O58": [3.2, 4.48, 9.71], "O59": [2.13, 3.36, 4.54], "O60": [9.99, 8.19, 7.39], "O61": [2.49, 6.91, 3.2], "O62": [8.65, 6.5, 4.8], "O63": [4.62, 2.54, 10.69], "O64": [10.85, 9.64, 4.29], "O65": [10.77, 2.22, 9.39], "O66": [2.59, 9.57, 2.97], "O67": [6.43, 2.47, 2.07], "O68": [5.2, 10.3, 9.78], "O69": [3.85, 0.82, 1.68], "O70": [1.78, 10.8, 6.7], "O71": [5.13, 8.7, 1.71], "O72": [6.96, 8.06, 7.41], "Zr73": [1.81, 3.17, 8.94], "Zr74": [4.86, 4.76, 6.45], "Zr75": [8.81, 6.31, 2.68], "Zr76": [0.59, 2.77, 3.28], "Zr77": [10.78, 2.15, 0.3], "Zr78": [8.27, 11.0, 10.63], "Zr79": [2.06, 10.68, 1.35], "Zr80": [8.59, 9.63, 7.56], "Zr81": [4.85, 0.69, 11.36], "Zr82": [5.99, 8.37, 9.26], "Zr83": [1.09, 4.3, 6.12], "Zr84": [8.92, 3.3, 9.26], "Zr85": [1.01, 6.73, 1.73], "Zr86": [5.31, 10.55, 5.5], "Zr87": [2.97, 1.64, 6.38], "Zr88": [1.74, 10.13, 4.79], "Zr89": [10.83, 6.56, 8.28], "Zr90": [9.38, 0.24, 4.6], "Zr91": [4.16, 8.17, 3.35], "Zr92": [8.58, 4.17, 5.24], "Zr93": [4.9, 2.08, 3.3], "Zr94": [6.91, 7.29, 5.61], "Zr95": [7.09, 1.93, 6.89], "Zr96": [8.93, 6.11, 10.81], "Zr97": [6.99, 9.75, 2.47], "Zr98": [0.28, 0.51, 7.99], "Zr99": [10.95, 9.33, 10.79], "Zr100": [10.35, 7.87, 5.25], "Zr101": [8.01, 3.36, 1.32], "Zr102": [3.33, 10.3, 8.94], "Zr103": [2.94, 4.11, 0.49], "Zr104": [3.01, 7.53, 6.56], "Zr105": [3.26, 4.99, 3.58], "Zr106": [3.37, 6.56, 9.74], "Zr107": [5.81, 6.78, 0.9], "Mg108": [5.44, 4.09, 9.67]}}, "gap_in_hse06_ev": 5.24, "gap_in_r2scan_ev": 4.07, "levels": [{"charges": "0/−1", "above_valence_edge_in_hse06_ev": 1.85, "below_conduction_edge_in_hse06_ev": 3.39, "above_valence_edge_in_r2scan_ev": 0.77, "notes_on_hse06": ["Here the spin changes on the atoms beside the Mg, and hardly on the Mg itself."]}, {"charges": "−1/−2", "above_valence_edge_in_hse06_ev": 0.99, "below_conduction_edge_in_hse06_ev": 4.25, "above_valence_edge_in_r2scan_ev": 0.31, "notes_on_hse06": ["Here the spin changes on the atoms beside the Mg, and hardly on the Mg itself."]}, {"charges": "0/−2", "above_valence_edge_in_hse06_ev": 1.42, "below_conduction_edge_in_hse06_ev": 3.82, "above_valence_edge_in_r2scan_ev": 0.54}], "vertical_levels": [{"from_charge": "−1", "to_charge": "−2", "above_valence_edge_in_hse06_ev": 2.52, "below_conduction_edge_in_hse06_ev": 2.72}], "states_in_hse06": [{"charge": "0", "unpaired_electrons": 0, "carriers": "on or beside the defect", "lowest_of_the_charges_tried_at_fermi_levels": "below 1.42 eV", "formation_energy_in_r2scan_ev": 6.58, "bonds_of_the_added_Mg": "O at 1.97, O at 2.03, O at 2.08, O at 2.13, O at 2.22 Å", "new_bonds_between_anions": ["O30–O47 at 1.46 Å"], "other_minima": [{"uncorrected_energy_over_this_in_hse06_ev": 0.6, "unpaired_electrons": 2, "carriers": "some trapped elsewhere in the film"}], "unpaired_electrons_tried_in_either_method": [0, 2], "starts": {"HSE06": 3, "r²SCAN": 18}, "largest_force_ev_per_angstrom": 0.035, "relaxed_positions_of_atoms_that_moved_over_0.15_angstrom": {"O1": [4.81, 6.17, 2.57], "O4": [8.56, 8.95, 5.55], "O6": [3.0, 3.54, 7.14], "O9": [8.86, 1.76, 11.63], "O11": [4.14, 0.32, 7.12], "O13": [1.45, 8.14, 5.79], "O17": [10.04, 3.02, 1.98], "O18": [4.5, 6.06, 7.95], "O19": [7.53, 9.79, 9.31], "O25": [8.53, 10.67, 3.16], "O29": [0.13, 1.15, 4.18], "O30": [7.3, 3.16, 9.77], "O33": [4.0, 8.57, 8.24], "O35": [4.84, 6.78, 5.4], "O36": [9.43, 4.22, 11.0], "O38": [5.68, 3.31, 7.62], "O45": [0.37, 4.5, 8.25], "O47": [7.65, 1.91, 9.09], "O54": [9.09, 5.69, 8.9], "O55": [4.95, 5.24, 11.17], "O58": [3.28, 4.39, 9.59], "O63": [4.5, 2.53, 10.87], "O64": [10.87, 9.67, 4.52], "O70": [1.64, 10.86, 6.66], "Zr78": [8.37, 10.97, 10.8], "Zr82": [5.97, 8.54, 9.28], "Zr84": [9.23, 3.61, 9.02], "Zr87": [2.79, 1.65, 6.32], "Zr88": [1.83, 9.96, 4.86], "Zr91": [4.22, 8.05, 3.4], "Zr95": [7.0, 2.0, 6.77], "Zr96": [8.93, 6.28, 10.84], "Zr103": [3.13, 3.99, 0.38], "Zr104": [3.2, 7.43, 6.62], "Mg108": [5.31, 3.75, 9.57]}}, {"charge": "−1", "unpaired_electrons": 1, "carriers": "on or beside the defect", "formation_energy_in_r2scan_ev": 7.35, "correction_included_in_hse06_ev": 0.23, "bonds_of_the_added_Mg": "O at 1.97, O at 2.03, O at 2.04, O at 2.10, O at 2.17 Å", "atoms_with_most_spin": [{"atom": "O30", "spin": 0.81, "from_the_added_atom_angstrom": 2.0, "bonds": "Mg at 2.03, Zr at 2.16, Zr at 2.49 Å"}, {"atom": "O47", "spin": 0.12, "from_the_added_atom_angstrom": 3.4, "bonds": "Zr at 2.11, Zr at 2.15, Zr at 2.29 Å"}], "other_minima": [{"uncorrected_energy_over_this_in_hse06_ev": -0.21, "unpaired_electrons": 1, "carriers": "some trapped elsewhere in the film"}, {"uncorrected_energy_over_this_in_hse06_ev": 0.05, "unpaired_electrons": 1}, {"uncorrected_energy_over_this_in_hse06_ev": 0.57, "unpaired_electrons": 1}], "unpaired_electrons_tried_in_either_method": [1], "starts": {"HSE06": 4, "r²SCAN": 13}, "largest_force_ev_per_angstrom": 0.021, "relaxed_positions_of_atoms_that_moved_over_0.15_angstrom": {"O1": [4.83, 6.19, 2.58], "O18": [4.48, 6.06, 7.95], "O30": [7.17, 3.65, 10.42], "O33": [4.01, 8.56, 8.21], "O35": [4.83, 6.75, 5.39], "O36": [9.58, 4.22, 11.07], "O63": [4.44, 2.53, 10.89], "Zr88": [1.84, 9.98, 4.84], "Zr103": [3.07, 4.01, 0.43], "Zr104": [3.17, 7.42, 6.61], "Mg108": [5.29, 3.85, 9.69]}}, {"charge": "−2", "unpaired_electrons": 0, "lowest_of_the_charges_tried_at_fermi_levels": "above 1.42 eV", "formation_energy_in_r2scan_ev": 7.66, "correction_included_in_hse06_ev": 0.58, "bonds_of_the_added_Mg": "O at 1.97, O at 1.97, O at 2.08, O at 2.17, O at 2.20 Å", "unpaired_electrons_tried_in_either_method": [0], "starts": {"HSE06": 2, "r²SCAN": 8}, "largest_force_ev_per_angstrom": 0.025, "relaxed_positions_of_atoms_that_moved_over_0.15_angstrom": {"O18": [4.47, 6.07, 7.93], "O33": [4.04, 8.58, 8.16], "O35": [4.83, 6.75, 5.38], "O58": [3.33, 4.4, 9.62], "O63": [4.52, 2.53, 10.92], "Zr88": [1.84, 9.98, 4.83], "Zr103": [3.1, 3.99, 0.43], "Zr104": [3.18, 7.42, 6.6], "Mg108": [5.46, 3.85, 9.79]}}]}